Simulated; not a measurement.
{"formula": "FeRuAl2", "space_group": "P4/mmm", "property": "optical response and colour of a metal", "method": {"name": "r²SCAN", "program": "dft", "known_error": "In our tests on 21 metals, its reflectance near 633 nm missed the measured one by 4 percentage points in the median, but by 19 to 28 in copper, TiN and AuAl₂, and in an earlier test by 38 in VN."}, "notes": ["The spectrum is that of independent particles, without local fields or spin–orbit coupling. The free electrons' damping isn't calculated, but taken as 0.1 eV. The transitions between bands are smeared by 0.1 eV, and their lifetimes, which would smooth peaks and dips, are left out.", "A reflectance is a flat surface's at normal incidence, and the colour is that of its mirror reflection in daylight. They and ε are means over polarisations. The film is free-standing and has that mean ε, and the sunlight is AM1.5G. The sphere is far smaller than the wavelength, and a value for a range is a mean over photon energy.", "These are the figures of the magnetic order that is given, and can change much with that order. The plasma energy and colour can be far off if the moments are false. Its magnetic order, with its orbitals, has less symmetry than the structure, and so adds to any difference between polarisations. Domains, or warmth, would average that part out.", "The lowest plasmon is taken as the first energy at which ε₁ rises through zero with an ε₂ under 2, or under 5 if that zero is sharp. The strongest peak of energy loss can lie far higher. Over 8 eV ε₁ often grazes zero, so the plasmon can be many eV wide, and another zero could have counted. Its energy hasn't been tested against measurement.", "The remaining notes are on the crystal's structure and ground state.", "r²SCAN puts the magnetic metals Cr, Fe and Co too low in energy beside many of their compounds, so one that has been made can seem unstable, most of all where that element is among its competing phases.", "r²SCAN can give a metal moments that are too large, or that the real one lacks, and can choose the wrong order."], "caution": "The crystal's structure or ground state is in some doubt; see the notes after the results.", "structure": {"cell": {"a": 4.193, "c": 2.931}, "sites": [["Fe", "1a", 0, 0, 0], ["Ru", "1c", 0.5, 0.5, 0], ["Al", "2e", 0, 0.5, 0.5]], "relaxed_in": "r²SCAN", "starting_structure": "a calculated one from the Alexandria database"}, "values": {"unscreened_plasma_energy_of_free_electrons_eV": 3.35, "polarisation_of_plasmon_and_onset": "along c", "lowest_plasmon_eV": 20.99, "interband_onset_eV": null, "reflectance_percent": {"450 nm": 48, "550 nm": 56, "633 nm": 61, "650 nm": 61}, "permittivity_at_633_nm": {"ε1": -4.6, "ε2": 21}, "interband_ε2": {"0.5 eV": 71, "0.75 eV": 50, "1 eV": 27, "1.25 eV": 22, "1.5 eV": 32, "2 eV": 20, "3 eV": 9.8, "5 eV": 6.0}, "plasmonic_quality_−ε1/ε2_at_633_nm": 0.22, "colour_CIELAB": {"L*": 80, "a*": 2, "b*": 8, "C*": 8}, "sunlight_absorbed_by_an_opaque_piece_percent": 41, "daylight_through_a_10_nm_film_percent": 27, "width_of_hyperbolic_range_eV": null, "absorption_of_a_small_sphere_in_water_um2_per_um3": {"400 to 700 nm": 20, "700 to 1350 nm": 4.8}, "mean_interband_ε2_from_800_to_2500_nm": 37}, "ground_state": {"method": "r²SCAN", "program": "dft", "energy_above_hull_meV_per_atom": 109, "magnetic_order": "antiferromagnetic"}, "notes_on_the_results": {"notes": ["The free electrons' plasma energy is 3.35 eV (3.1 across c and 3.8 along c). The plasmon is given for light polarised along c, where the crystal conducts best. That polarisation's ε₁ first rises through zero at 1.33 eV, but with an ε₂ of 29 that is too damped to count as a plasmon. The lowest zero that is sharp, or has little loss, is the plasmon at 20.99 eV.", "Up to 8 eV, the mean ε₂ of the transitions between bands has a local peak of 32 at 1.5 eV. For light polarised along c, the ε₂ of the transitions between bands is already over 1 at 0.3 eV, the lowest energy that is looked at, so no onset is given. A clear window, in which it stays under 1 just above the plasmon, is looked for only where the plasmon lies under 5 eV.", "At 633 nm, by axis, ε is −1.7 + 24i across c and −10 + 14i along c. Depending on the polarisation, the reflectance runs from 56 to 66%, a contrast of 10 points.", "The absorption of a small sphere of it in water has no strong, clear peak between 0.5 and 5 eV, but rises to 48 μm² per μm³ by 5 eV. The sphere's plasmon needs ε₁ near −3.5 and a small ε₂.", "From 2.84 eV to 3.60 eV, ε₁ is negative for one polarisation and positive for another, and that is the widest of several such stretches. But to count as hyperbolic it has to be larger in size than ε₂ in both, and no such range is 0.05 eV wide. Within that stretch it comes nearest at 3.00 eV, where ε is −2.9 + 10i across c and 0.83 + 8.8i along c.", "The order of its spins splits polarisations that the structure makes alike, so its contrast between polarisations and any hyperbolic range may owe something to that order, and aren't given as values.", "The remaining notes are on the crystal's structure and ground state.", "In its magnetic order, a distortion strains the crystal by up to 0.3%, which is averaged out in the structure that is given."]}, "run_times": {"this_property": ["r²SCAN single point with independent-particle optics (8 atoms, 840 k-points, 420-point k-mesh for the optics, 94 bands, k·p interpolation between the k-points, spin-polarised): 44 s on 16 vCPUs (AMD EPYC)."]}}